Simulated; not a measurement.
{"formula": "Fe14CoGa", "space_group": "Cmmm", "property": "Bader charges", "method": {"name": "r²SCAN, with Bader's analysis of the density", "program": "our DFT code", "known_error": "In our tests on over 100 crystals, our DFT code's and VASP's mean charges of an element differed by 0.01 e in the median, and by about 0.3 e at most, in perchlorates, where our DFT code's match a calculation with all the electrons."}, "notes": ["Sites are numbered by element in the order of the structure's list, and are given only where an element's atoms differ by 0.05 e or more.", "A Bader charge is not an oxidation state: in a salt it's usually smaller, and in an alloy it also counts how the atoms share the space.", "Our own script averages the atoms' charges, and gives any maximum of the density on a bond between two like atoms of a non-metal or metalloid to those atoms.", "Electrons between the atoms, as in an electride, count as an atom's unless the density has a maximum there.", "The remaining notes are on the crystal's structure and ground state.", "r²SCAN puts the magnetic metals Cr, Fe and Co too low in energy beside many of their compounds, so one that has been made can seem unstable, most of all where that element is among its competing phases.", "r²SCAN can give a metal moments that are too large, or that the real one lacks, and can choose the wrong order."], "values": {"mean_charges_e": {"Fe": 0.03, "Co": -0.24, "Ga": -0.14}, "charges_of_unlike_sites_e": {"Fe1": 0.03, "Fe2": -0.02, "Fe3": 0.02, "Fe4": 0.06, "Fe5": 0.01, "Fe6": 0.04}, "mean_basin_volumes_Å3": {"Fe": 11.7, "Co": 12.1, "Ga": 13.0}}, "structure": {"cell": {"a": 5.782, "b": 8.077, "c": 8.07}, "sites": [["Fe", "2a", 0, 0, 0], ["Fe", "2b", 0.5, 0, 0], ["Fe", "4e", 0.25, 0.25, 0], ["Fe", "4f", 0.25, 0.25, 0.5], ["Fe", "8n", 0, 0.2467, 0.2503], ["Fe", "8o", 0.2573, 0, 0.2487], ["Co", "2c", 0.5, 0, 0.5], ["Ga", "2d", 0, 0, 0.5]], "relaxed_in": "r²SCAN", "starting_structure": "a calculated one from the Alexandria database"}, "ground_state": {"method": "r²SCAN", "program": "our DFT code", "energy_above_hull_meV_per_atom": 6, "magnetic_order": "ferromagnetic"}, "run_times": {"this_property": ["Our DFT code, r²SCAN single point with Bader charges (16 atoms, 1,152 k-points, spin-polarised): 2.4 min on 16 vCPUs (AMD EPYC)."]}}